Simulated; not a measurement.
{"formula": "CuSc6S5", "space_group": "C2/m", "property": "optical response and colour of a metal", "method": {"name": "r²SCAN", "program": "dft", "known_error": "In our tests on 21 metals, its reflectance near 633 nm missed the measured one by 4 percentage points in the median, but by 19 to 28 in copper, TiN and AuAl₂, and in an earlier test by 38 in VN."}, "notes": ["The spectrum is that of independent particles, without local fields or spin–orbit coupling. The free electrons' damping isn't calculated, but taken as 0.1 eV. The transitions between bands are smeared by 0.1 eV, and their lifetimes, which would smooth peaks and dips, are left out.", "A reflectance is a flat surface's at normal incidence, and the colour is that of its mirror reflection in daylight. They and ε are means over polarisations. The film is free-standing and has that mean ε, and the sunlight is AM1.5G. The sphere is far smaller than the wavelength, and a value for a range is a mean over photon energy.", "The lowest plasmon is taken as the first energy at which ε₁ rises through zero with an ε₂ under 2, or under 5 if that zero is sharp. The strongest peak of energy loss can lie far higher. Over 8 eV ε₁ often grazes zero, so the plasmon can be many eV wide, and another zero could have counted. Its energy hasn't been tested against measurement."], "structure": {"cell": {"a": 6.401, "b": 11.092, "c": 6.4, "beta": 109.44}, "sites": [["Cu", "2a", 0, 0, 0], ["Sc", "4i", 0.2471, 0, 0.7538], ["Sc", "8j", 0.2538, 0.335, 0.7541], ["S", "2d", 0, 0.5, 0.5], ["S", "4g", 0, 0.3341, 0], ["S", "4h", 0, 0.1696, 0.5]], "relaxed_in": "r²SCAN", "starting_structure": "a calculated one from the Alexandria database"}, "values": {"unscreened_plasma_energy_of_free_electrons_eV": 2.57, "least_unscreened_plasma_energy_over_polarisations_eV": 2.32, "polarisation_of_plasmon_and_onset": "in the direction in which the crystal conducts best", "lowest_plasmon_eV": 12.33, "interband_onset_eV": null, "reflectance_percent": {"450 nm": 33, "550 nm": 51, "633 nm": 60, "650 nm": 61}, "permittivity_at_633_nm": {"ε1": -6.8, "ε2": 9.7}, "interband_ε2": {"0.5 eV": 41, "0.75 eV": 39, "1 eV": 36, "1.25 eV": 31, "1.5 eV": 21, "2 eV": 9.0, "3 eV": 4.2, "5 eV": 6.4}, "plasmonic_quality_−ε1/ε2_at_633_nm": 0.71, "colour_CIELAB": {"L*": 77, "a*": 2, "b*": 21, "C*": 21}, "sunlight_absorbed_by_an_opaque_piece_percent": 45, "daylight_through_a_10_nm_film_percent": 50, "width_of_hyperbolic_range_eV": 0.0, "absorption_of_a_small_sphere_in_water_um2_per_um3": {"400 to 700 nm": 36, "700 to 1350 nm": 5.9}, "mean_interband_ε2_from_800_to_2500_nm": 34}, "ground_state": {"method": "r²SCAN", "program": "dft", "energy_above_hull_meV_per_atom": 16, "magnetic_order": "none"}, "notes_on_the_results": {"notes": ["The free electrons' plasma energy is 2.57 eV (2.7 at 25° from a, 2.7 at 44° from c and 2.3 along b). The plasmon is given for light polarised in the direction in which the crystal conducts best. That polarisation's ε₁ first rises through zero at 0.43 eV, but with an ε₂ of 49 that is too damped to count as a plasmon. The lowest zero that is sharp, or has little loss, is the plasmon at 12.33 eV.", "Up to 8 eV, the mean ε₂ of the transitions between bands has a local peak of 7.5 at 6.0 eV. For light polarised in the direction in which the crystal conducts best, the ε₂ of the transitions between bands is already over 1 at 0.3 eV, the lowest energy that is looked at, so no onset is given. A clear window, in which it stays under 1 just above the plasmon, is looked for only where the plasmon lies under 5 eV.", "Between 0.5 and 5 eV, a small sphere of it in water absorbs with its most prominent peak at 2.48 eV, where its cross-section for each volume is 45 μm² per μm³ and ε is −2.6 + 5.4i for the polarisation that absorbs most. The sphere's plasmon needs ε₁ near −3.5 and a small ε₂.", "From 7.11 eV to 7.47 eV, ε₁ is negative for one polarisation and positive for another, and that is the widest of several such stretches. But to count as hyperbolic it has to be larger in size than ε₂ in both, and no such range is 0.05 eV wide. Within that stretch it comes nearest at 7.19 eV, where ε is −0.32 + 6.2i along a and 0.34 + 6.3i along b."]}, "run_times": {"this_property": ["r²SCAN single point with independent-particle optics (12 atoms, 288 k-points, 151 bands, k·p interpolation between the k-points): 53 s on 16 vCPUs (AMD EPYC)."]}}